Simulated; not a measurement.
{"fragment": "NO", "formula": "NO", "face": "Pt(111)", "about": "Part of a network of reactions for the thermal atomic layer deposition of Pt on itself. The slab was cut from the crystal at rev-vdW-DF2's lattice (a = 3.954 Å), and is 6.8 Å thick, with its lowest 50% of atoms held. In rev-vdW-DF2's tests of this slab with Cl, CO and an adatom, a finer k-mesh than the energies' moved an energy of adsorption by up to 0.02 eV (1.5%), a wider cell (where the site was the same) by 0.03 eV (1.7%), and more held layers by 0.04 eV (2.7%), where the percentages are of those energies' mean size.", "method": "Plane-wave PAW DFT. rev-vdW-DF2 made the structures and vibrations, from starts that learned potentials proposed, and r²SCAN+rVV10, optB88-vdW and RPBE are single points on those structures. optB88-vdW is close kin to rev-vdW-DF2, so their agreement shows little, and RPBE has no dispersion, so it binds large fragments too weakly. A star marks what is adsorbed. Each fragment is alone in its cell on a clean face, where a film that grows is crowded and rough. Energies are electronic, with no zero-point energy unless they say so. The slab is Pt76, with its lowest 38 atoms held, in a cell of 1.29 nm² by 22.5 Å, with a dipole correction. Its k-mesh is 2×2 shifted for structures and 3×3 shifted for energies, which are extrapolated from a Gaussian smearing of 0.2 eV. Each energy had a search for lower electronic states. rev-vdW-DF2's also tested for a magnet, and the other methods have spin only where it found one. Free molecules and solids were relaxed in rev-vdW-DF2 too, in cells and meshes of their own, and each method has one cutoff for them and the slab. Atoms count as bonded within 1.22 times the sum of their covalent radii plus 0.1 Å, and hollows of different stacking aren't told apart. Wavenumbers are with the slab held still, so by the reduced mass the stretch of a bond to one of its atoms is too low, by up to about half where that atom is much the lighter.", "search": "The learned potential PET-MAD relaxed 40 starts, which were made by docking it at random sites. It then tried 16 changes to the lowest. Another learned potential relaxed 48 more starts. DFT relaxed 4 of the proposed structures.", "known_errors": ["Against 9 binding energies of H, O and small molecules on Ru, Rh and Ir, derived from measurements, the mean absolute error was 0.33 eV (29% of the mean size) in rev-vdW-DF2, 0.49 (43%) in r²SCAN+rVV10, 0.33 (29%) in optB88-vdW and 0.29 (25%) in RPBE. In rev-vdW-DF2, all of them were too strong. RPBE's error is mostly that of NH₃ and two alkanes, which it binds too weakly or not at all. In rev-vdW-DF2, 7 differences between them of over 0.2 eV (0.61 on average) were 25% off, and 100% had the right sign. So rev-vdW-DF2 missed our pass mark (0.2 eV and 25%, with differences under 50% off and 85% right in sign). Trends between faces are barely tested. No measured case had a halogen, a precursor or a large ligand, or was on Mo or a compound.", "A random 75 early fragments were searched again, about three times as hard and from another seed. In rev-vdW-DF2 that found a state over 0.1 eV lower (3% of a mean formation energy) in 6 of them, by at most 0.8 eV. The larger ones among them had had about 50 to 65 starts on PET-MAD, where later ones have 112."], "adsorption_energy_eV": {"reaction": "NO(g) → NO*", "unpaired_electrons_in_the_gas": 1, "rev-vdW-DF2": -2.07, "r²SCAN+rVV10": -2.18, "optB88-vdW": -1.98, "RPBE": -1.37, "range": "0.81 eV, 43% of their mean size (0.20 eV without RPBE)", "signs": "agree"}, "formation_energy_eV": {"reaction": "NH3(g) + H2O(g) → NO* + 2.5 H2(g)", "rev-vdW-DF2": 2.15, "r²SCAN+rVV10": 2.28, "optB88-vdW": 2.12, "RPBE": 2.73, "range": "0.61 eV, 26% of their mean size (0.16 eV without RPBE)", "signs": "agree"}, "desorption": {"about": "Whole, by detailed balance with an ideal gas, assuming that every collision sticks with no barrier, on 15 sites a nm². It may react sooner. The adsorbate's atoms vibrate harmonically on a rigid slab, with imaginary modes and those under 50 cm⁻¹ raised to that, which understates the entropy of what is loosely bound.", "°C": [200, 300, 400], "rev-vdW-DF2_zero_point_change_on_adsorbing_eV": 0.07, "free_energy_of_adsorption_at_10_Pa_eV": {"rev-vdW-DF2": [-0.82, -0.57, -0.32], "r²SCAN+rVV10": [-0.93, -0.68, -0.43], "optB88-vdW": [-0.73, -0.48, -0.23], "RPBE": [-0.12, 0.13, 0.38]}, "log10_rate_constant_per_s": {"rev-vdW-DF2": [-4.6, -0.9, 1.7], "r²SCAN+rVV10": [-5.7, -1.8, 0.9], "optB88-vdW": [-3.6, -0.1, 2.4], "RPBE": [2.9, 5.3, 6.9], "range": [8.6, 7.1, 6.0], "range_without_RPBE": [2.1, 1.7, 1.5]}}, "in_rev-vdW-DF2": {"bonded": "N to 3 Pt", "bonds_to_the_slab_Å": {"N1–Pt(s)": [2.07, 2.07, 2.07]}, "own_bonds_Å": {"N1–O2": 1.21}, "bader_charge_e": -0.38, "bader_charges_e": {"N1": -0.03, "O2": -0.35}, "work_function_eV": {"clean": 5.95, "with_it": 6.0}, "d_band_centre_of_the_bonded_atoms_when_clean_eV": -2.18, "largest_move_of_a_slab_atom_Å": 0.13, "wavenumbers_cm-1": "163 164 308 420 421 1481", "poses_and_their_eV_above_it_on_the_structures_mesh": [["N to 3 Pt", 0.0], ["N to 3 Pt", 0.15], ["N to 2 Pt; O to 1 Pt", 0.54]], "structure_Å": "N1 0.00 0.00 1.31; O2 0.00 0.00 2.51; Pt(s) -0.67 -1.55 0.11; Pt(s) -1.01 1.35 0.10; Pt(s) 1.68 0.19 0.10"}, "run_times": ["a search for a fragment's poses with the learned potential PET-MAD (78 atoms): 211 s on 16 vCPUs (Intel Xeon).", "relaxations with a learned potential, and not DFT (78 atoms): 5 s on one shared H100.", "rev-vdW-DF2 relaxation of a slab, 5 runs (76 to 78 atoms): 79 to 269 s each on 16 vCPUs (AMD EPYC, Intel Xeon).", "rev-vdW-DF2 single point on a slab, with a search for lower electronic states, 3 runs (76 to 78 atoms): 46 to 2,524 s each on 16 vCPUs (AMD EPYC, Intel Xeon).", "r²SCAN+rVV10 single point on a slab, with a search for lower electronic states, 2 runs (76 to 78 atoms): 203 to 208 s each on 16 vCPUs (AMD EPYC).", "optB88-vdW single point on a slab, with a search for lower electronic states, 2 runs (76 to 78 atoms): 63 to 71 s each on 16 vCPUs (AMD EPYC).", "RPBE single point on a slab, with a search for lower electronic states, 2 runs (76 to 78 atoms): 53 to 78 s each on 16 vCPUs (AMD EPYC).", "rev-vdW-DF2 force constants of an adsorbate by finite differences in the DFT code (78 atoms): 268 s on 16 vCPUs (AMD EPYC)."]}